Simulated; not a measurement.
{"formula": "Ca2CeS4", "space_group": "Pbam", "property": "band gap", "method": {"name": "HSE06, without phonons or spin–orbit coupling, but for the values that name the coupling", "program": "dft", "known_error": "In our three tests on gaps that end in an empty f level, HSE06 without spin–orbit coupling lay 0 to 1.1 eV above the measured optical gap."}, "notes": ["HSE06's band edges were sought on its k-mesh, at points where the ground state's bands lie at or near their edges, and where its own levels pointed to a narrower gap. So a place that symmetry doesn't fix is usually taken from those bands, and is only rough.", "The change that spin–orbit coupling makes to the gap is from HSE06 made self-consistent with it.", "Coordinates of k are in the reciprocal axes of the conventional cell.", "The remaining notes are on the crystal's structure and ground state.", "r²SCAN leaves the 4f electron of trivalent Ce at the Fermi level, which can make an insulator a metal. A partly filled 4f shell has several states in r²SCAN, and a calculation can end in one that is up to 0.1 eV per atom above the lowest."], "caution": "The crystal's structure or ground state is in some doubt; see the notes after the results.", "structure": {"cell": {"a": 7.05, "b": 11.879, "c": 4.114}, "sites": [["Ca", "4g", 0.0847, 0.3159, 0], ["Ce", "2b", 0, 0, 0.5], ["S", "4g", 0.2476, 0.043, 0], ["S", "4h", 0.1371, 0.7892, 0.5]], "relaxed_in": "r²SCAN", "starting_structure": "a calculated one from the Alexandria database"}, "values": {"band_gap_eV": 2.21, "gap_type": "indirect", "valence_top_at": "near k = (0.12, 0.24, 0)", "conduction_bottom_at": "zone-boundary point k = (0, 0, 0.5)", "least_direct_gap_eV": 2.36, "least_direct_gap_at": "zone-boundary point k = (0, 0, 0.5)", "band_gap_with_spin_orbit_eV": 2.14, "least_direct_gap_with_spin_orbit_eV": 2.29}, "ground_state": {"method": "r²SCAN", "program": "dft", "energy_above_hull_meV_per_atom": 66, "band_gap_eV": 1.3, "magnetic_order": "none"}, "notes_on_the_results": {"notes": ["The remaining notes are on the crystal's structure and ground state.", "Its Ce comes out tetravalent, with no moment, which is doubtful in a compound without N, O, F or Cl: in our tests Ce was trivalent in all 30 such compounds that had a gap and a measured structure, though most of their formulas ask for that. So the real crystal, if it exists, may have moments on Ce, and then a narrower gap or none, whatever the method's usual error."]}, "run_times": {"this_property": ["HSE06 single point with band energies, 2 runs (14 atoms): 95 s (48 k-points, bands at 1 k-point) and 3.2 min (18 k-points, bands at 7 k-points) on 16 vCPUs.", "r²SCAN+SOC single point with band energies (14 atoms, 24 k-points, with a search for the band edges over many further k-points): 8 s on 16 vCPUs (AMD EPYC).", "HSE06+SOC single point with band energies (14 atoms, 18 k-points, bands at 3 k-points): 30 min on 16 vCPUs (Intel Xeon).", "Together these used 9.3 vCPU-hours."]}}